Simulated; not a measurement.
{"formula": "ZnInF4", "space_group": "P1", "property": "piezoelectric response", "method": {"name": "r²SCAN, from the Berry phases and stresses of strained cells, the Born charges and the vibrations at Γ, at 0 K", "program": "dft", "known_error": "In our tests of r²SCAN on three crystals like wurtzite, d₃₃ was 2 to 20% from the measured one, and a soft crystal's coefficients, or those whose electrons' and atoms' parts largely cancel, can be much further off."}, "notes": ["The coefficients are the independent ones of one domain, in Voigt's notation, with x along a and y in the plane of a and b. e is for a held strain, and d for a free crystal. Both change sign in the inverted crystal.", "The remaining notes are on the crystal's structure and ground state.", "The gap of a halide in r²SCAN is typically 25 to 35% too narrow, by our tests."], "structure": {"cell": {"a": 4.912, "b": 4.984, "c": 6.751, "alpha": 110.52, "beta": 101.36, "gamma": 95.63}, "sites": [["Zn", "1a", 0, 0, 0], ["Zn", "1a", 0.4452, 0.4657, 0.9308], ["In", "1a", 0.2564, 0.7707, 0.4523], ["In", "1a", 0.7116, 0.1981, 0.5235], ["F", "1a", 0.087, 0.0814, 0.7273], ["F", "1a", 0.2542, 0.3908, 0.1688], ["F", "1a", 0.3207, 0.4876, 0.6249], ["F", "1a", 0.3525, 0.8372, 0.0688], ["F", "1a", 0.6556, 0.1571, 0.9277], ["F", "1a", 0.8235, 0.5838, 0.8335], ["F", "1a", 0.8379, 0.5246, 0.4128], ["F", "1a", 0.9407, 0.9585, 0.2827]], "relaxed_in": "r²SCAN", "starting_structure": "a calculated one from the Alexandria database"}, "values": {"largest_longitudinal_e_C_per_m2": 0.81, "largest_longitudinal_d_pC_per_N": 8.6, "largest_shear_d_pC_per_N": 18.6, "size_of_hydrostatic_d_pC_per_N": 6.8, "largest_longitudinal_g_mV_m_per_N": 49.7, "largest_thickness_coupling_k2_percent": 3.5, "largest_shear_thickness_coupling_k2_percent": 7.9, "largest_clamped_film_e31f_C_per_m2": 1.03, "largest_harvesting_figure_GPa": 8.3, "e_C_per_m2": {"e11": -0.45, "e12": -0.43, "e13": -0.16, "e14": 0.24, "e15": -0.3, "e16": -0.57, "e21": -0.13, "e22": -0.17, "e23": -0.47, "e24": 0.22, "e25": 0.09, "e26": 0.16, "e31": 0.02, "e32": 0.13, "e33": 0.06, "e34": 0.04, "e35": -0.09, "e36": -0.06}, "d_pC_per_N": {"d11": -5.2, "d12": 0.4, "d13": -1.2, "d14": 7.2, "d15": -9.6, "d16": -13.5, "d21": 2.6, "d22": -0.1, "d23": -5.7, "d24": 11.3, "d25": 2.2, "d26": 3.7, "d31": -0.8, "d32": 1.1, "d33": -0.2, "d34": 1.1, "d35": -2.3, "d36": -1.6}}, "ground_state": {"method": "r²SCAN", "program": "dft", "energy_above_hull_meV_per_atom": 54, "magnetic_order": "none"}, "notes_on_the_results": {"notes": ["Elastic constants, with the atoms free and no field: C₁₁ = 110, C₁₂ = 83.6, C₁₃ = 62.4, C₂₂ = 176, C₂₃ = 63.9, C₃₃ = 110, C₄₄ = 23.5, C₅₅ = 35.2 and C₆₆ = 45.5 GPa, among others.", "The longitudinal e is largest in size along (x, y, z) = (0.89, 0.46, 0.08), at −0.81 C/m². Of that, −0.02 comes from the electrons with the atoms held, and −0.79 from the atoms' shifts, to which the vibration at 107 cm⁻¹ (52% F, 33% In and 15% Zn, by kinetic energy) gives −0.43.", "A plate's most nearly longitudinal thickness vibration has a coupling k² of up to 3.5%, with the plate's normal along (x, y, z) = (0.92, 0.28, 0.28). Along it, the static permittivity with the cell held is 18.7, and the stiffness against stretching is 104 GPa. A shear thickness vibration's k² is up to 7.9%, with the normal along (x, y, z) = (0.97, −0.22, 0.05). Its motion is along (x, y, z) = (0.36, 0.75, 0.55), with an e of 0.66 C/m² in size and a stiffness at zero field of 32.9 GPa. The static permittivity along that normal is 17.4.", "In a film that its substrate holds in the plane, the transverse coefficient e₃₁,f, which is the charge on its faces for a stretch in the plane, is up to 1.03 C/m² in size, with the film's normal along (x, y, z) = (−0.81, 0.58, 0.08). With that normal, e₃₁,f is +1.03 C/m² for a stretch along (x, y, z) = (0.58, 0.80, 0.11), against +0.08 for one across that. Of the +1.03, +0.01 comes from the electrons with the atoms held, and +1.02 from the atoms' shifts, to which the vibration at 107 cm⁻¹ (52% F, 33% In and 15% Zn, by kinetic energy) gives +0.63. The harvesting figure e₃₁,f²/ε is up to 8.3 GPa, with the normal along (x, y, z) = (−0.79, 0.61, 0.05), where e₃₁,f is 1.02 C/m² in size and the film's relative permittivity is 14.1.", "In size, the largest longitudinal d is 8.6 pC/N, along (x, y, z) = (0.90, 0.16, 0.40). The largest voltage coefficient g of a plate with electrodes on its faces, which is d over the free crystal's permittivity, both along its normal, is 49.7 mV m/N, along (x, y, z) = (0.00, −0.83, 0.56). The largest shear coefficient of any cut is 18.6 pC/N in size, with the field along (x, y, z) = (−0.98, 0.22, 0.00), and the shear in a plane that contains the field. The hydrostatic coefficient, which is the polarisation that an equal pressure on all sides gives, is 6.8 pC/N in size."]}, "run_times": {"this_property": ["r²SCAN DFPT Γ-point phonons, permittivity and Born charges with their ground state (12 atoms, 72 k-points, further k-points of its own for the field's response): 78 s on 16 vCPUs (Intel Xeon).", "r²SCAN single point with Berry-phase polarisation, 13 runs (12 atoms, 100 k-points): 27 to 44 s each on 4 vCPUs (Intel Xeon), summing to 8.0 min.", "Together these used 53 vCPU-minutes."]}}